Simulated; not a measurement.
{"fragment": "HCN", "formula": "CHN", "face": "C49-TiSi₂(021)", "about": "Part of a network of reactions for the thermal atomic layer deposition of TiSi2 on itself. The slab was cut from the crystal at rev-vdW-DF2's lattice (a = 3.537, b = 13.585, c = 3.572 Å), and is 8.6 Å thick, with its lowest 56% of atoms held and Si outermost. In rev-vdW-DF2 it had the lowest surface energy, by only 0.1%, of 34 endings of 9 low-index faces that aren't polar, each in its smallest cell, at chemical potentials midway between those of the film's equilibria with its two neighbouring solids. In rev-vdW-DF2's tests of this slab with Cl, CO and an adatom, a finer k-mesh than the energies' moved an energy of adsorption by up to 0.010 eV (0.7%), a wider cell (where the site was the same) by 0.01 eV (0.8%), and more held layers by 0.04 eV (3.3%), where the percentages are of those energies' mean size. By rev-vdW-DF2's static energies this ending would take up more Si even at the film's Si-poor limit, so a lone fragment here binds to a face that would probably be partly covered. The solid TiSi2 of a cycle's reactions is the usual form, against which this one's static energy is -0.015 eV an atom in rev-vdW-DF2. The film is taken to be this form of the crystal, though it may grow in another, or be amorphous.", "method": "Plane-wave PAW DFT. rev-vdW-DF2 made the structures and vibrations, from starts that learned potentials proposed, and r²SCAN+rVV10, optB88-vdW and RPBE are single points on those structures. optB88-vdW is close kin to rev-vdW-DF2, so their agreement shows little, and RPBE has no dispersion, so it binds large fragments too weakly. A star marks what is adsorbed. Each fragment is alone in its cell on a clean face, where a film that grows is crowded and rough. Energies are electronic, with no zero-point energy unless they say so. The slab is Ti30Si60, with its lowest 50 atoms held, in a cell of 1.36 nm² by 22.5 Å, with a dipole correction. Its k-mesh is 2×2 shifted for structures and 3×3 for energies, which are extrapolated from a Gaussian smearing of 0.2 eV. Each energy had a search for lower electronic states. rev-vdW-DF2's also tested for a magnet, and the other methods have spin only where it found one. Free molecules and solids were relaxed in rev-vdW-DF2 too, in cells and meshes of their own, and each method has one cutoff for them and the slab. Atoms count as bonded within 1.22 times the sum of their covalent radii plus 0.1 Å, and hollows of different stacking aren't told apart. Wavenumbers are with the slab held still, so by the reduced mass the stretch of a bond to one of its atoms is too low, by up to about half where that atom is much the lighter.", "search": "The learned potential PET-MAD relaxed 40 starts, which were made by docking it at random sites. It then tried 16 changes to the lowest. Another learned potential relaxed 96 more starts. DFT relaxed 2 of the proposed structures.", "known_errors": ["Against 9 binding energies of H, O and small molecules on Ru, Rh and Ir, derived from measurements, the mean absolute error was 0.33 eV (29% of the mean size) in rev-vdW-DF2, 0.49 (43%) in r²SCAN+rVV10, 0.33 (29%) in optB88-vdW and 0.29 (25%) in RPBE. In rev-vdW-DF2, all of them were too strong. RPBE's error is mostly that of NH₃ and two alkanes, which it binds too weakly or not at all. In rev-vdW-DF2, 7 differences between them of over 0.2 eV (0.61 on average) were 25% off, and 100% had the right sign. So rev-vdW-DF2 missed our pass mark (0.2 eV and 25%, with differences under 50% off and 85% right in sign). Trends between faces are barely tested. No measured case had a halogen, a precursor or a large ligand, or was on Mo or a compound.", "A random 75 early fragments were searched again, about three times as hard and from another seed. In rev-vdW-DF2 that found a state over 0.1 eV lower (3% of a mean formation energy) in 6 of them, by at most 0.8 eV. The larger ones among them had had about 50 to 65 starts on PET-MAD, where later ones have 112."], "adsorption_energy_eV": {"reaction": "HCN(g) → HCN*", "rev-vdW-DF2": -1.96, "r²SCAN+rVV10": -2.01, "optB88-vdW": -1.91, "RPBE": -1.12, "range": "0.89 eV, 51% of their mean size (0.10 eV without RPBE)", "signs": "agree"}, "formation_energy_eV": {"reaction": "CH4(g) + NH3(g) → HCN* + 3 H2(g)", "rev-vdW-DF2": 1.25, "r²SCAN+rVV10": 1.57, "optB88-vdW": 1.18, "RPBE": 2.08, "range": "0.90 eV, 59% of their mean size (0.39 eV without RPBE)", "signs": "agree"}, "desorption": {"about": "Whole, by detailed balance with an ideal gas, assuming that every collision sticks with no barrier, on 15 sites a nm². It may react sooner. The adsorbate's atoms vibrate harmonically on a rigid slab, with imaginary modes and those under 50 cm⁻¹ raised to that, which understates the entropy of what is loosely bound.", "°C": [200, 300, 400], "rev-vdW-DF2_zero_point_change_on_adsorbing_eV": 0.07, "free_energy_of_adsorption_at_10_Pa_eV": {"rev-vdW-DF2": [-0.69, -0.43, -0.17], "r²SCAN+rVV10": [-0.74, -0.48, -0.22], "optB88-vdW": [-0.64, -0.38, -0.12], "RPBE": [0.15, 0.42, 0.68]}, "log10_rate_constant_per_s": {"rev-vdW-DF2": [-3.2, 0.4, 2.9], "r²SCAN+rVV10": [-3.7, -0.1, 2.5], "optB88-vdW": [-2.6, 0.8, 3.2], "RPBE": [5.8, 7.8, 9.2], "range": [9.5, 7.9, 6.7], "range_without_RPBE": [1.1, 0.9, 0.7]}}, "in_rev-vdW-DF2": {"bonded": "C to 1 Si and 1 Ti; N to 1 Si and 2 Ti", "bonds_to_the_slab_Å": {"C1–Si(s)": [1.91], "C1–Ti(s)": [2.21], "N3–Si(s)": [1.81], "N3–Ti(s)": [2.16, 2.2]}, "own_bonds_Å": {"C1–H2": 1.1, "C1–N3": 1.39}, "bader_charge_e": -1.95, "bader_charges_e": {"C1": -0.45, "H2": 0.06, "N3": -1.56}, "work_function_eV": {"clean": 4.95, "with_it": 4.79}, "d_band_centre_of_the_bonded_atoms_when_clean_eV": 1.01, "largest_move_of_a_slab_atom_Å": 0.22, "wavenumbers_cm-1": "257 371 402 497 572 646 1073 1184 3010", "poses_and_their_eV_above_it_on_the_structures_mesh": [["C to 1 Si and 1 Ti; N to 1 Si and 2 Ti", 0.0], ["C to 1 Si and 1 Ti; N to 1 Si and 2 Ti", 0.33]], "structure_Å": "C1 0.00 0.00 0.74; H2 -0.27 0.56 1.65; N3 1.33 0.03 0.33; Ti(s) 0.20 1.11 -1.16; Si(s) -1.35 -0.89 -0.26; Ti(s) 2.64 -1.15 -0.99; Si(s) 2.55 1.36 0.18"}, "run_times": ["a search for a fragment's poses with the learned potential PET-MAD (93 atoms): 183 s on 16 vCPUs (AMD EPYC).", "relaxations with a learned potential, and not DFT (93 atoms): 15 s on one shared H100.", "rev-vdW-DF2 relaxation of a slab, 3 runs (90 to 93 atoms): 52 to 117 s each on 16 vCPUs (AMD EPYC, Intel Xeon).", "rev-vdW-DF2 single point on a slab, with a search for lower electronic states, 3 runs (90 to 93 atoms): 19 to 564 s each on 16 vCPUs (AMD EPYC, Intel Xeon).", "r²SCAN+rVV10 single point on a slab, with a search for lower electronic states, 2 runs (90 to 93 atoms): 145 to 239 s each on 16 vCPUs (AMD EPYC, Intel Xeon).", "optB88-vdW single point on a slab, with a search for lower electronic states, 2 runs (90 to 93 atoms): 46 to 126 s each on 16 vCPUs (AMD EPYC, Intel Xeon).", "RPBE single point on a slab, with a search for lower electronic states, 2 runs (90 to 93 atoms): 29 to 59 s each on 16 vCPUs (AMD EPYC, Intel Xeon).", "rev-vdW-DF2 force constants of an adsorbate by finite differences in the DFT code (93 atoms): 277 s on 16 vCPUs (AMD EPYC)."]}